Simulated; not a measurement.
{"property": "adsorption energy", "adsorbate": "C2H4", "adsorbate_name": "ethylene", "adsorbate_formula": "C2H4", "surface": "bare RuAl(110)", "series": ["Adsorption of C2H4 on bare silicides and aluminides, changing the compound"], "definition": "The energy of the slab with one adsorbate, less those of the relaxed clean slab and the free adsorbate, so that a negative one means binding. It has no zero-point, thermal or spin–orbit term.", "method": "Plane-wave PAW DFT, with a dipole correction and Gaussian smearing of 0.2 eV, extrapolated to none. r²SCAN+rVV10 relaxed the slabs at a cutoff of 570 eV with a shifted 2×2 mesh, and their energies are single points with a Γ-centred 3×3 mesh. rev-vdW-DF2, vdW-DF2 and RPBE each relaxed the lowest structure and its references again, with no search of its own (so a looser form may be lower in it) and with the slab scaled to its own lattice, at 510 eV (570 for vdW-DF2). The free adsorbate is in a box, at Γ with 0.01 eV of smearing. The DFT code's cutoffs are the middle of a smooth edge, and its single points have its search for lower electronic states. The slab's runs have no spin, though r²SCAN+rVV10 would lower the clean one's free energy at this smearing by 0.04 eV by making it magnetic, which is probably an artefact.", "slab": "The slab was cut from the bulk crystal, with 4 atomic layers. The lowest 2 are held at the bulk's places. Its cell has 32 Ru and 32 Al, and one adsorbate on one side, which is 1.00 per nm².", "search": "The learned potential PET-MAD with D3 and another learned potential proposed poses from 208 starts and 48 further moves. DFT took a few steps in 10 trials, and went on to relax 3. The search was for the whole molecule, and didn't look for its reactions, whose products may lie much lower. Starts were put in contact, so a barrier may lie between the gas and a structure here.", "known_errors": "Against 16 measured energies of NH₃ and small organic molecules on Cu, Ag, Au and Pt, r²SCAN+rVV10 failed our check. It missed them by 0.22 eV on average (31% of their mean), always binding too strongly, and changes between like cases by 0.22 eV (42%). The other methods' errors in the energies were 11% in rev-vdW-DF2, 34% in vdW-DF2 and 55% in RPBE (4 cases). Against the RPA on its own structures, on Cu, Ru, Mo and TiN, r²SCAN+rVV10 bound molecules more strongly by 0.42 eV on average (44%, in 38 cases), and atoms and radicals by 0.45 eV (12%, in 17). rev-vdW-DF2 did so by 21% and 13%. In 70 random cases, two searches that were at least as thorough as this one differed by over 0.05 eV in five (by up to 1.2 eV, or about 50%), and in a sixth only one of them found a minimum with the molecule whole. So a lower structure is missed in a few per cent or more. In 25 cases, 1.3 to 2 times the area moved the energy by 0.02 eV on average (1%), and 0.19 at most. On ten metallic faces two more held layers moved CO's and O's energies by 0.06 eV on average (2%), and by 0.13 at most.", "adsorption_energy_eV": {"r²SCAN+rVV10": -1.56, "rev-vdW-DF2": -1.38, "vdW-DF2": -0.67, "RPBE": -0.69}, "agreement": "The 4 functionals agree on the sign. They span 0.89 eV, or 57% of r²SCAN+rVV10's value.", "log10_of_the_desorption_rate_per_s": {"about": "Only an estimate, which takes the binding energy for the barrier. Its prefactor of 1e15 per second is assumed, and could be off by two or three powers of ten. Each 0.1 eV of error in the energy is about another, and r²SCAN+rVV10 mostly binds too strongly, so the true rate is probably higher, and may lie outside the range. A reaction may come first.", "150 °C": {"r²SCAN+rVV10": -4, "range_over_the_functionals": [-4, 7]}, "300 °C": {"r²SCAN+rVV10": 1, "range_over_the_functionals": [1, 9]}}, "in_r²SCAN+rVV10": {"geometry": {"about": "A bond here is a distance within 0.4 Å of the sum of two covalent radii, or 0.3 Å with H.", "binding": "1 of its C is bonded to 1 Ru of the surface; 1 of its C is bonded to 2 Ru of the surface; 1 of its H is bonded to 1 Ru of the surface.", "bonds_to_the_surface": {"adsorbate C (which had bonds to 1 C and 2 H) to surface Ru": {"ang": [2.15, 2.25, 2.39], "bond_index_ICOBI": [0.55, 0.33, 0.2]}, "adsorbate H (which had bonds to 1 C) to surface Ru": {"ang": [1.97], "bond_index_ICOBI": [0.09]}}, "height_of_its_lowest_C_over_the_outermost_Al_and_Ru_ang": 1.82, "its_most_changed_bonds_free_and_adsorbed_ang": {"C–C": [[1.325, 1.443]], "C–H": [[1.083, 1.144], [1.084, 1.095], [1.083, 1.084], [1.084, 1.085]]}, "largest_move_in_the_slab_but_for_H_ang": {"Ru": 0.17}, "shortest_distance_to_its_periodic_images_ang": 7.53}, "parts_of_the_energy_eV": {"straining_the_slab": 0.14, "straining_the_adsorbate": 1.22, "joining_the_two_in_those_shapes": -2.92}, "rVV10's_term_within_the_whole_eV": -0.26, "bader_charges_e": {"net_on_the_adsorbate's_atoms": -0.46, "at_its_closest_bonds_before_and_after": {"adsorbate C (which had bonds to 1 C and 2 H)": [-0.03, -0.12], "adsorbate H (which had bonds to 1 C)": [0.02, -0.01], "surface Ru": [-1.84, -1.37]}}, "dipole_of_the_free_adsorbate_debye": 0.0, "work_function_clean_and_covered_eV": [4.82, 4.46], "d_band_centre_of_the_clean_site_from_the_fermi_level_eV": {"Ru": -0.92}, "vibrations": {"about": "Harmonic and unscaled. The slab is fixed. Modes against the surface are rough, and those under 100 cm⁻¹ aren't listed.", "free_per_cm": [3224, 3194, 3133, 3119, 1683, 1470, 1380, 1245, 1078, 973, 967, 831], "adsorbed_per_cm": [3178, 3097, 3010, 2455, 1463, 1364, 1211, 1139, 1103, 937, 916, 767, 670, 448, 344, 229, 135], "change_of_zero_point_energy_on_adsorption_eV": 0.02}, "structure": {"about": "In Å, from the slab's nearest atom, with z along the outward normal.", "cell_ang": [[11.907, 0.0, 0.0], [-5.954, 8.42, 0.0], [0.0, 0.0, 27.0]], "adsorbate": ["C -1.50 0.63 1.75", "C -2.61 -0.17 2.22", "H -1.47 1.65 2.13", "H -0.47 0.15 1.90", "H -2.40 -1.18 2.56", "H -3.38 0.33 2.78"], "nearest_atoms_of_the_slab": ["Ru 0.00 0.00 0.00", "Ru -2.88 0.01 0.09", "Al -1.46 2.17 -0.12", "Al -1.44 -2.14 -0.13", "Al 1.51 2.10 -0.07", "Al -4.40 -2.07 -0.06", "Al -4.40 2.11 -0.08", "Al 1.51 -2.06 -0.06", "Ru -2.94 4.25 -0.09", "Ru 0.05 4.25 -0.08", "Ru -5.89 0.01 -0.09"]}}, "as_the_other_functionals_relaxed_it": {"rev-vdW-DF2": {"lattice_longer_by_percent": 0.5, "bond_from_its_C_to_Ru_ang": 2.16}, "vdW-DF2": {"lattice_longer_by_percent": 2.7, "binding": "2 of its C are each bonded to 1 Ru of the surface.", "bond_from_its_C_to_Ru_ang": 2.37}, "RPBE": {"lattice_longer_by_percent": 1.5, "binding": "2 of its C are each bonded to 1 Ru of the surface.", "bond_from_its_C_to_Ru_ang": 2.26}}, "orbital_levels_from_the_vacuum_eV": {"about": "An empty level within 1.2 eV of the vacuum is left out.", "r²SCAN+rVV10": {"free_adsorbate": {"highest_filled": -6.95}}}, "runs_below": "They are those on the slab with its adsorbate, and any that ran out of memory. The references' had like inputs, and are left out with their warnings. The first steps were stopped after six on purpose, which the DFT code can call a failure.", "run_times": ["relaxations with a learned potential, and not DFT (70 atoms): 19 s on one shared H100.", "search for poses with the learned potential PET-MAD-S 1.6.0 and D3 (70 atoms): 468 s on 16 vCPUs (Intel Xeon).", "r²SCAN+rVV10 first steps from several poses in the DFT code, 3 runs (70 atoms): 223 to 550 s each on 8 vCPUs (AMD EPYC).", "r²SCAN+rVV10 relaxation, 3 runs (70 atoms): 106 to 559 s each on 8 vCPUs (AMD EPYC, Intel Xeon).", "r²SCAN+rVV10 forces at displaced structures, for vibrations, in the DFT code (70 atoms): 1,268 s on 8 vCPUs (AMD EPYC).", "r²SCAN+rVV10 single point (70 atoms): 449 s on 8 vCPUs (AMD EPYC).", "rev-vdW-DF2 relaxation (70 atoms): 72 s on 8 vCPUs (AMD EPYC).", "rev-vdW-DF2 single point (70 atoms): 88 s on 8 vCPUs (Intel Xeon).", "vdW-DF2 relaxation (70 atoms): 618 s on 8 vCPUs (Intel Xeon).", "vdW-DF2 single point (70 atoms): 79 s on 8 vCPUs (AMD EPYC).", "RPBE relaxation (70 atoms): 436 s on 8 vCPUs (Intel Xeon).", "RPBE single point (70 atoms): 100 s on 8 vCPUs (Intel Xeon)."]}